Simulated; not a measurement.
{"material": "amorphous SiO₂/largely crystalline HfO₂ with an oxide layer of 50% P and 50% Y", "family": "dipole layers between amorphous silica and largely crystalline hafnia", "design": {"dopant": "P", "codopant": "Y", "share": 50}, "added_cations_1e14_per_cm2": {"P": 3.63, "Y": 3.63}, "method": "Learned potentials made this structure. NEP89 quenched the two films, and PET-MAD relaxed them, and then, with every mass set to 25 u, melted the middle of the stack at 5000 K, held it at 3200 K for 4.5 ps, cooled it to 1400 K in 9 ps and then to 100 K, and relaxed it. r²SCAN at 500 eV (PAW, Γ point, dipole correction) then relaxed it for up to 12 steps, towards 0.12 eV/Å. Atoms tagged 0 stayed where the potentials put them, and those tagged 2 moved as one body. A threshold shift is the vacuum step of a blank, which is the same stack with a layer of HfO₂, less this stack's. In trials with P alone, no chain of bonds joined the silica to the hafnia in 3 of 16 cells. The shift of such a cell is that of two separate faces with the oxide between them, and not of a bonded gate stack.", "check_against_measurements": "This method missed its check: for six elements, differences between mean shifts were 0.32 V off, where 0.25 was allowed and predicting no change gives 0.44. That supports a large change's direction, and not its size. The other quantities are unchecked. No measured shift was compared for P. Measured with Y alone, in other stacks: −0.14 V for 0.1 nm of its oxide, and −0.22 V for 0.7 nm (Zheng et al., IEEE Transactions on Electron Devices, 2022).", "limits": "There is no silicon channel, gate metal or fixed charge, and the layer was put at the interface by hand. The potentials have no explicit long-range electrostatics. PET-MAD's energies favour large dipoles more than r²SCAN's do, so it probably exaggerates differences between layers. The slab's free faces can set its gap.", "note": "This is one small glass. Its step scatters by about 0.8 V from glass to glass, so only the mean of many is a prediction. A state's shares are as the DFT code divides it among the atoms, and another division would give other shares.", "caution": "Some of these results are doubtful; see the notes after them.", "zero_of_the_shifts": "The blank only adds HfO₂ to HfO₂, which should shift nothing, yet its vacuum step lies 0.26 ± 0.05 V from that of the stack with no layer, for an unknown cause. So the zero of these shifts is unsure by about that much, and those from the blank were mostly more negative than the measured ones.", "threshold_shift_of_all_cells_V": {"mean": -0.352, "standard_error": 0.103, "cells": 126, "mean_from_the_stack_with_no_layer": -0.091}, "r2SCAN": {"vacuum_step_hafnia_less_silica_eV": -3.865, "slab_gap_eV": 1.98, "highest_filled_state_shares": {"O": 0.95, "Si": 0.03, "Hf": 0.0, "P": 0.02, "Y": 0.0}, "lowest_empty_state_shares": {"O": 0.39, "Si": 0.0, "Hf": 0.61, "P": 0.0, "Y": 0.0}, "threshold_shift_V": 2.526, "largest_force_left_eV_per_angstrom": 0.104, "dopants": {"P": {"effective_coordination_number": 3.81, "oxygen_bond_angstrom": 1.538, "share_of_its_oxygens_on_Si": 0.27, "share_of_its_oxygens_on_Hf": 0.33}, "Y": {"effective_coordination_number": 5.45, "oxygen_bond_angstrom": 2.285, "share_of_its_oxygens_on_Si": 0.27, "share_of_its_oxygens_on_Hf": 0.55}}, "Si_O_Si_bridges": 45, "oxygens_on_one_Si": 8, "O_O_bonds": 0}, "structure_from_the_learned_potentials": {"cell_angstrom": [10.5, 10.5, 30.0], "elements": "O Si O O O O Si O O O Si O O O Si O O Si O Si O Si O O O Si O Si Si O Si Si O O O O Si O O O O O Si O O O O O Si Si Si Si O O O O O O O O Si O O Si Si Si O O Si O Si O Hf O O O Hf Hf Hf O O O Hf Hf O O O Hf Hf O O Hf O O O O Hf O O Hf Hf Hf O O O O O O Hf O Hf O O O O O Hf O Hf Hf O Hf O Hf O O O O O O Hf O Hf O O O O O Hf Hf O O O O O P O O O O P Y O O O O O O O P O Y O Y O O Y P", "tags": "101011110110010110111010100010111101110000100001001010100100000101101100222222211122122112121111122112221122211121212121212121212211221212111211111111111111111111111111", "positions_angstrom": [[6.464, 2.456, 14.015], [9.276, 6.598, 8.807], [1.8, 0.096, 10.651], [2.996, 5.014, 5.09], [7.333, 0.498, 11.108], [7.969, 8.621, 12.147], [9.012, 4.558, 12.201], [8.162, 0.408, 13.548], [1.563, 6.036, 6.821], [8.629, 6.604, 10.283], [0.52, 0.742, 11.319], [9.256, 2.443, 7.375], [2.486, 1.594, 8.815], [4.568, 3.786, 15.128], [8.118, 1.306, 7.264], [9.882, 10.197, 11.739], [4.15, 9.779, 11.176], [5.619, 5.34, 8.361], [3.461, 1.738, 11.598], [3.34, 0.778, 10.212], [7.529, 4.194, 11.636], [3.418, 9.474, 7.344], [2.601, 3.641, 13.343], [8.483, 7.932, 8.289], [8.646, 2.064, 15.523], [4.455, 5.193, 5.793], [5.246, 6.572, 5.431], [1.819, 4.564, 6.158], [7.5, 1.41, 14.647], [4.248, 5.209, 7.451], [3.053, 3.334, 14.846], [0.408, 3.355, 10.215], [9.609, 3.824, 13.475], [9.924, 4.453, 10.871], [0.328, 7.123, 8.754], [6.463, 6.58, 11.773], [8.307, 10.209, 12.1], [1.81, 3.589, 10.94], [0.644, 3.569, 8.662], [4.739, 2.2, 7.507], [10.146, 8.079, 6.38], [4.772, 8.794, 6.768], [7.975, 7.104, 11.66], [6.522, 4.073, 7.842], [7.016, 1.912, 6.23], [3.622, 9.763, 8.947], [6.17, 6.789, 7.889], [4.966, 1.252, 9.839], [5.922, 2.996, 6.751], [5.887, 7.631, 6.516], [6.388, 0.552, 9.784], [8.675, 8.676, 6.863], [1.022, 1.667, 12.652], [8.685, 10.321, 6.912], [10.276, 1.875, 10.417], [0.257, 4.085, 6.055], [2.465, 3.141, 6.679], [8.879, 6.188, 12.734], [2.119, 8.528, 7.197], [7.323, 1.287, 8.678], [10.026, 3.853, 7.508], [3.101, 0.407, 6.611], [5.366, 3.873, 5.491], [6.116, 5.013, 11.446], [0.922, 7.451, 7.26], [5.863, 3.981, 14.124], [5.23, 4.412, 12.663], [9.201, 5.213, 7.908], [2.303, 2.648, 12.135], [5.511, 4.995, 9.951], [3.167, 1.871, 7.359], [7.318, 8.254, 6.026], [9.644, 2.435, 23.38], [8.29, 9.439, 24.841], [3.039, 5.935, 24.85], [8.289, 5.934, 24.842], [9.657, 5.934, 23.373], [6.988, 4.182, 24.48], [9.657, 9.436, 23.372], [9.407, 5.792, 21.225], [9.639, 5.73, 16.664], [9.386, 9.424, 21.215], [1.742, 7.685, 24.48], [6.994, 7.686, 24.472], [1.532, 6.227, 21.089], [8.231, 0.699, 22.89], [5.84, 2.437, 24.908], [4.862, 2.491, 19.336], [8.232, 7.453, 20.761], [2.981, 4.177, 22.899], [9.13, 3.856, 19.098], [1.735, 0.687, 24.488], [9.412, 0.634, 19.269], [4.182, 9.48, 21.182], [6.803, 6.01, 21.291], [6.578, 0.29, 15.564], [2.666, 0.697, 20.79], [0.587, 2.435, 24.91], [5.51, 4.183, 23.096], [5.426, 9.71, 19.439], [2.395, 4.512, 20.882], [4.405, 5.935, 23.378], [0.261, 4.183, 23.097], [5.849, 5.94, 24.9], [1.08, 4.647, 19.051], [6.387, 1.032, 19.794], [2.994, 7.687, 22.896], [5.509, 0.689, 23.096], [4.393, 2.436, 23.387], [9.008, 2.4, 21.194], [0.076, 2.41, 19.274], [4.058, 6.027, 21.242], [5.85, 9.434, 24.902], [6.349, 3.772, 19.716], [5.52, 7.687, 23.084], [8.636, 9.953, 16.674], [6.988, 0.688, 24.479], [3.93, 0.549, 19.127], [4.404, 9.437, 23.38], [0.2, 9.44, 19.486], [3.031, 2.438, 24.868], [2.798, 7.709, 20.87], [8.232, 4.176, 22.891], [8.027, 4.327, 20.786], [0.598, 5.939, 24.904], [1.584, 9.411, 21.019], [3.038, 9.438, 24.852], [2.014, 4.289, 15.682], [0.261, 0.69, 23.097], [2.98, 0.699, 22.901], [2.409, 4.16, 17.601], [6.974, 9.088, 20.506], [1.736, 4.182, 24.486], [8.281, 2.437, 24.859], [9.73, 7.685, 19.298], [0.272, 7.686, 23.087], [1.478, 2.586, 20.766], [8.244, 7.687, 22.886], [8.108, 0.546, 20.78], [9.734, 5.751, 18.53], [1.413, 0.631, 19.153], [0.597, 9.432, 24.903], [3.733, 4.374, 19.328], [6.37, 9.498, 17.651], [0.309, 0.252, 15.456], [4.595, 8.921, 10.007], [0.937, 2.57, 17.458], [3.258, 8.936, 17.001], [3.145, 6.326, 17.386], [3.671, 2.572, 17.648], [3.113, 7.749, 17.907], [8.448, 6.468, 15.027], [7.107, 8.24, 15.606], [4.383, 7.485, 9.882], [4.075, 2.317, 21.158], [4.33, 7.815, 19.024], [2.577, 1.825, 15.202], [0.405, 9.389, 17.403], [6.883, 5.054, 14.72], [7.135, 9.553, 16.318], [7.758, 6.15, 19.064], [0.119, 2.481, 14.826], [9.935, 8.334, 15.257], [2.345, 0.688, 17.028], [6.035, 9.426, 9.518], [1.93, 7.932, 18.909], [5.528, 5.815, 19.579], [10.106, 9.556, 16.093]]}, "structure_after_r2SCAN": {"cell_angstrom": [10.5, 10.5, 30.0], "elements": "O Si O O O O Si O O O Si O O O Si O O Si O Si O Si O O O Si O Si Si O Si Si O O O O Si O O O O O Si O O O O O Si Si Si Si O O O O O O O O Si O O Si Si Si O O Si O Si O Hf O O O Hf Hf Hf O O O Hf Hf O O O Hf Hf O O Hf O O O O Hf O O Hf Hf Hf O O O O O O Hf O Hf O O O O O Hf O Hf Hf O Hf O Hf O O O O O O Hf O Hf O O O O O Hf Hf O O O O O P O O O O P Y O O O O O O O P O Y O Y O O Y P", "tags": "101011110110010110111010100010111101110000100001001010100100000101101100222222211122122112121111122112221122211121212121212121212211221212111211111111111111111111111111", "positions_angstrom": [[6.401, 2.371, 14.037], [9.276, 6.598, 8.807], [1.772, 0.094, 10.635], [2.996, 5.014, 5.09], [7.31, 0.529, 11.13], [7.932, 8.606, 12.13], [8.993, 4.558, 12.22], [8.117, 0.333, 13.576], [1.563, 6.036, 6.821], [8.604, 6.587, 10.282], [0.489, 0.729, 11.293], [9.256, 2.443, 7.375], [2.486, 1.594, 8.815], [4.502, 3.667, 15.158], [8.118, 1.306, 7.264], [9.842, 10.206, 11.741], [4.117, 9.804, 11.18], [5.619, 5.34, 8.361], [3.43, 1.73, 11.603], [3.326, 0.782, 10.196], [7.512, 4.172, 11.674], [3.418, 9.474, 7.344], [2.538, 3.554, 13.417], [8.483, 7.932, 8.289], [8.585, 1.971, 15.539], [4.455, 5.193, 5.793], [5.246, 6.572, 5.431], [1.819, 4.564, 6.158], [7.43, 1.321, 14.666], [4.248, 5.209, 7.451], [2.979, 3.22, 14.914], [0.395, 3.374, 10.216], [9.564, 3.827, 13.517], [9.919, 4.459, 10.907], [0.328, 7.123, 8.754], [6.447, 6.54, 11.829], [8.266, 10.193, 12.092], [1.781, 3.597, 10.982], [0.644, 3.569, 8.662], [4.739, 2.2, 7.507], [10.146, 8.079, 6.38], [4.772, 8.794, 6.768], [7.945, 7.086, 11.653], [6.522, 4.073, 7.842], [7.016, 1.912, 6.23], [3.622, 9.763, 8.947], [6.17, 6.789, 7.889], [4.956, 1.272, 9.849], [5.922, 2.996, 6.751], [5.887, 7.631, 6.516], [6.377, 0.576, 9.786], [8.675, 8.676, 6.863], [0.985, 1.635, 12.653], [8.685, 10.321, 6.912], [10.26, 1.895, 10.43], [0.257, 4.085, 6.055], [2.465, 3.141, 6.679], [8.846, 6.18, 12.753], [2.119, 8.528, 7.197], [7.323, 1.287, 8.678], [10.026, 3.853, 7.508], [3.101, 0.407, 6.611], [5.366, 3.873, 5.491], [6.093, 4.983, 11.466], [0.922, 7.451, 7.26], [5.79, 3.891, 14.14], [5.198, 4.351, 12.676], [9.201, 5.213, 7.908], [2.276, 2.629, 12.148], [5.518, 4.994, 9.963], [3.167, 1.871, 7.359], [7.318, 8.254, 6.026], [9.306, 2.267, 23.496], [7.951, 9.271, 24.957], [2.7, 5.766, 24.966], [7.95, 5.766, 24.958], [9.319, 5.766, 23.489], [6.649, 4.014, 24.595], [9.318, 9.268, 23.488], [9.116, 5.641, 21.372], [9.436, 5.651, 16.781], [9.088, 9.264, 21.335], [1.404, 7.516, 24.596], [6.656, 7.517, 24.588], [1.247, 6.071, 21.218], [7.892, 0.531, 23.006], [5.501, 2.269, 25.024], [4.604, 2.317, 19.458], [7.935, 7.285, 20.87], [2.642, 4.009, 23.015], [8.904, 3.698, 19.218], [1.396, 0.519, 24.603], [9.148, 0.481, 19.385], [3.891, 9.326, 21.287], [6.505, 5.85, 21.401], [6.502, 0.207, 15.592], [2.397, 0.508, 20.886], [0.248, 2.267, 25.026], [5.171, 4.014, 23.211], [5.171, 9.547, 19.48], [2.104, 4.355, 20.972], [4.066, 5.767, 23.494], [-0.077, 4.014, 23.213], [5.511, 5.772, 25.016], [0.843, 4.524, 19.148], [6.11, 0.86, 19.912], [2.655, 7.519, 23.012], [5.17, 0.521, 23.212], [4.054, 2.268, 23.503], [8.701, 2.234, 21.325], [-0.162, 2.242, 19.341], [3.762, 5.857, 21.356], [5.512, 9.265, 25.018], [6.079, 3.599, 19.855], [5.181, 7.518, 23.2], [8.482, 9.851, 16.78], [6.649, 0.52, 24.595], [3.665, 0.383, 19.225], [4.066, 9.268, 23.496], [-0.078, 9.279, 19.581], [2.692, 2.27, 24.984], [2.519, 7.545, 20.977], [7.893, 4.008, 23.007], [7.759, 4.164, 20.877], [0.259, 5.77, 25.02], [1.287, 9.236, 21.128], [2.7, 9.27, 24.968], [1.94, 4.163, 15.772], [-0.078, 0.521, 23.212], [2.641, 0.53, 23.017], [2.196, 3.996, 17.695], [6.69, 8.916, 20.568], [1.398, 4.014, 24.602], [7.943, 2.269, 24.975], [9.438, 7.532, 19.41], [-0.067, 7.518, 23.203], [1.19, 2.428, 20.862], [7.906, 7.519, 23.002], [7.832, 0.384, 20.882], [9.5, 5.605, 18.638], [1.156, 0.462, 19.261], [0.258, 9.264, 25.019], [3.472, 4.182, 19.462], [6.169, 9.439, 17.698], [0.198, 0.139, 15.621], [4.588, 8.941, 10.022], [0.766, 2.432, 17.581], [3.034, 8.78, 17.15], [2.918, 6.16, 17.521], [3.493, 2.426, 17.735], [2.871, 7.583, 18.032], [8.348, 6.384, 15.032], [6.971, 8.143, 15.691], [4.398, 7.501, 9.939], [3.786, 2.132, 21.281], [4.082, 7.648, 19.157], [2.452, 1.724, 15.285], [0.202, 9.205, 17.518], [6.798, 4.962, 14.769], [6.986, 9.468, 16.383], [7.51, 5.934, 19.216], [0.029, 2.331, 14.714], [9.769, 8.255, 15.311], [2.128, 0.553, 17.081], [6.031, 9.442, 9.549], [1.673, 7.746, 19.023], [5.254, 5.637, 19.68], [9.944, 9.436, 16.195]]}, "notes_on_the_results": {"known_limit": "The melt's height was fixed by an assumed volume for each oxide, mostly near its crystal's, so the added thickness largely repeats that input, and says little about which volumes suit a glass. Also, the blank's own HfO₂ opens about two Si–O–Si bridges a cell, and leaves about four more oxygens on one Si, so a gain in bridges against the blank needn't mean that a layer makes any. "}, "run_times": ["melt and quench of 2 cells with the learned potential PET-MAD, 64 runs (168 atoms): 2,067 to 4,628 s each on 4 vCPUs (AMD EPYC, Intel Xeon).", "r²SCAN relaxation, 128 runs (168 atoms): 126 to 1,154 s each on 16 vCPUs (AMD EPYC, Intel Xeon).", "HSE06 single point, 4 runs (168 atoms): 426 to 1,003 s each on 16 vCPUs (AMD EPYC, Intel Xeon)."]}